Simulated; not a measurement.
{"series": "Loss of X from In(OMe)X2 as a radical, in the gas", "what_changes": "the ligand X", "about": "These values are gathered from the members' own records, and the series may have further members that aren't given here. A pair of members is compared in the methods that have both. The methods disagree on it if two put it in opposite orders, each by more than any stated margin, and it's otherwise too close to tell if one is within that margin. Signs are counted likewise. A percentage is null where the mean size is within the margin. Agreement between methods doesn't show that they're right.", "quantities": [{"quantity": "the reaction's enthalpy at 298 K, in kJ/mol", "methods_and_checks": ["Single points, in Gaussian bases, on PBE0-D3(BJ) structures, with shared vibrational and spin–orbit terms. CCSD(T) is in a triple-zeta basis, with MP2's correction to quadruple zeta. A member may never have been made. The check that follows covers only the members that are marked as within it. On 36 measured main-group bond enthalpies (nearly all to H, halogens or alkyls, and none of them to Ga or In), ωB97M-V is off by a mean of 10 kJ/mol (3.1%), and passes the marks that were set beforehand."], "members": [{"member": "InH2(OMe) (X = H)", "ωB97M-V": 296.2, "PBE0-D3(BJ)": 278.8, "r²SCAN-D4": 278.4, "ωB97M(2)": 293.2, "CCSD(T)": 294.2}, {"member": "InMe2(OMe) (X = Me)", "ωB97M-V": 265.0, "PBE0-D3(BJ)": 250.3, "r²SCAN-D4": 231.2, "ωB97M(2)": 264.4, "CCSD(T)": 260.1}, {"member": "InCl2(OMe) (X = Cl)", "ωB97M-V": 365.6, "PBE0-D3(BJ)": 353.6, "r²SCAN-D4": 351.9, "ωB97M(2)": 364.0, "CCSD(T)": 358.5}], "agreement": {"margin": 4.0, "all methods": {"on_each_member's_sign": {"agree": 3, "disagree": 0}, "on_each_pair's_order": {"agree": 3, "disagree": 0}}, "PBE0-D3(BJ) against ωB97M-V": {"on_each_member's_sign": {"agree": 3, "disagree": 0}, "on_each_pair's_order": {"agree": 3, "disagree": 0}, "mean_difference": -14.7, "mean_absolute_difference_as_percent_of_the_mean_size": 4.8, "mean_absolute_difference_in_changes_between_members_as_percent_of_their_mean_size": 5.4}, "r²SCAN-D4 against ωB97M-V": {"on_each_member's_sign": {"agree": 3, "disagree": 0}, "on_each_pair's_order": {"agree": 3, "disagree": 0}, "mean_difference": -21.8, "mean_absolute_difference_as_percent_of_the_mean_size": 7.0, "mean_absolute_difference_in_changes_between_members_as_percent_of_their_mean_size": 20.0}, "ωB97M(2) against ωB97M-V": {"on_each_member's_sign": {"agree": 3, "disagree": 0}, "on_each_pair's_order": {"agree": 3, "disagree": 0}, "mean_difference": -1.73, "mean_absolute_difference_as_percent_of_the_mean_size": 0.6, "mean_absolute_difference_in_changes_between_members_as_percent_of_their_mean_size": 2.4}, "CCSD(T) against ωB97M-V": {"on_each_member's_sign": {"agree": 3, "disagree": 0}, "on_each_pair's_order": {"agree": 3, "disagree": 0}, "mean_difference": -4.67, "mean_absolute_difference_as_percent_of_the_mean_size": 1.5, "mean_absolute_difference_in_changes_between_members_as_percent_of_their_mean_size": 5.1}}}, {"quantity": "the length of the bond that breaks, in Å", "methods_and_checks": ["Relaxed in PBE0-D3(BJ), in the DFT code. On 33 measured gas-phase bond lengths, PBE0-D3(BJ) is off by a mean of 0.009 Å (0.5%), and passes the marks that were set beforehand."], "members": [{"member": "InH2(OMe) (X = H)", "PBE0-D3(BJ)": 1.714}, {"member": "InMe2(OMe) (X = Me)", "PBE0-D3(BJ)": 2.144}, {"member": "InCl2(OMe) (X = Cl)", "PBE0-D3(BJ)": 2.31}]}]}